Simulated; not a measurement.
{"formula": "CaAgSb", "space_group": "P6_3mc", "property": "band gap", "method": {"name": "HSE06, without phonons or spin–orbit coupling, but for the values that name the coupling", "program": "dft", "known_error": "In our tests on 80 compounds of Cu or Ag, HSE06 missed the measured gap by 0.35 eV on average, and was usually too narrow."}, "notes": ["The change that spin–orbit coupling makes to the gap is from HSE06 made self-consistent with it."], "structure": {"cell": {"a": 4.718, "c": 7.642}, "sites": [["Ca", "2a", 0, 0, 0], ["Ag", "2b", "1/3", "2/3", 0.1928], ["Sb", "2b", "1/3", "2/3", 0.7847]], "relaxed_in": "r²SCAN+rVV10", "starting_structure": "a calculated one from the Open Quantum Materials Database"}, "values": {"band_gap_eV": 0.56, "gap_type": "indirect", "valence_top_at": "Γ", "conduction_bottom_at": "M", "least_direct_gap_eV": 1.14, "least_direct_gap_at": "Γ", "band_gap_with_spin_orbit_eV": 0.35, "least_direct_gap_with_spin_orbit_eV": 0.93}, "ground_state": {"method": "r²SCAN+rVV10", "program": "dft", "energy_above_hull_meV_per_atom": 6, "band_gap_eV": 0.36, "band_gap_with_spin_orbit_eV": 0.18, "magnetic_order": "none"}, "notes_on_the_results": {"notes": ["The remaining notes are on the crystal's structure and ground state.", "The crystal lies 6 meV per atom above another structure of this formula, one built by analogy with a form of CaAgAs, in space group P-62m."]}, "run_times": {"this_property": ["HSE06 single point (6 atoms, 144 k-points): 18 s on 16 vCPUs (AMD EPYC).", "HSE06 single point with band energies (6 atoms, 48 k-points, bands at 1 k-point): 15 s on 16 vCPUs (AMD EPYC).", "HSE06+SOC single point with band energies (6 atoms, 48 k-points, bands at 1 k-point): 93 s on 16 vCPUs (AMD EPYC).", "Together these used 34 vCPU-minutes."]}}